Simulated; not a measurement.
{"property": "core-level binding energies and their shifts (XPS)", "surface": "4H-SiC(0001), with one H on each top Si atom", "species": "CF2 (difluorocarbene), after a reaction on the surface. It has become CHF2 (with H from the slab, bonded to the surface's Si). Within the slab 1 Si–H bond opened.", "structure_from": "r²SCAN+rVV10 in our DFT code relaxed it, after a search with a learned potential. That search was for the whole adsorbate and met this product on the way, so other products may lie lower, and the barrier to it wasn't calculated. In that functional it lies at -2.51 eV from the clean slab and the free adsorbate.", "series": ["Core levels of the products of the adsorption of CF2 on the H-ended close-packed faces of group IV, changing the crystal"], "slab": "The slab was cut from the bulk crystal, with 4 bilayers and an H-capped back. The lowest bilayer and its H are held. Here its cell has 49 C, 48 Si, 24 H and 2 F in all, on 0.98 nm², which makes 1.02 of the added species per nm². It ends on a hexagonally stacked bilayer, which is one of this polytype's two sorts of terrace.", "definition": "A binding energy is the energy that takes one electron out of that atom's core shell, with the other electrons relaxed and the nuclei held, as in the main line of an X-ray photoelectron spectrum (XPS). It counts from the clean face's vacuum level, with the substrate's own lines held where they are on the clean face, as spectra are aligned in practice. A measured spectrum counts from the sample's Fermi level, and so lies several eV lower, so it's the distances between the lines here, the substrate's included, that compare with one. A shift is this line less the other, so that a positive one is a higher binding energy. Its initial-state part is the change in the depth of the shell's Kohn–Sham level without a hole, and its final-state part is the rest, which is negative where the hole is better screened. Satellites, multiplets and vibrations are left out.", "method": "Plane-wave PAW DFT in VASP 6.6.1, in r²SCAN, HSE06 and PBEsol, all on that one structure, with a cutoff of 450 eV, real-space projectors, Gaussian smearing of 0.05 eV, the Γ point, and the Coulomb kernel cut off across the vacuum. The PAW files are C, Si_GW, H and F. Each energy is the difference of two self-consistent total energies, with and without the hole (ΔSCF). The hole is spherical and has no spin, and the rest of the core is frozen. The runs have no spin. The electron leaves the slab. Our own classical correction turns the thin slab, with a hole in every cell, into a thick solid with one hole. It treats the hole as a charge in a layered dielectric (after Komsa and Pasquarello, Phys. Rev. Lett. 110, 095505, 2013), whose permittivity is the slab's own answer to a field in r²SCAN. With a hole the bands' fillings are held, with few or no empty bands, so VASP's warnings of too few bands and of their order are expected. The energy is minimised until a step gains under 3 meV, or for at most 16 steps (twice, if those still gain over 30), in PBEsol from the ground state's orbitals, and then in each other functional from the last one's. That aims at the state which grows out of the ground state, though where the hole pulls an empty level down, electrons can drift into it. Charges are Bader's, from critic2, and count the hole's own. They're only a rough guide to a shift, since a hole makes its atom's basin swell, and the border between two atoms of one element moves easily. So a species' gain of Bader electrons overstates what the hole draws from the slab, most of all where its atom is bonded to the surface. A bond here is a distance within about 0.4 Å of the sum of two covalent radii.", "scale": "The calculation gives only differences, so each functional is made to match one measured line of each element, which no shift depends on: C 1s at 290.84 eV in CH4 gas (as given by Wang and Chong, 2025); F 1s at 694.31 eV in HF gas (as given by Beach, 1985); Si 2p3/2 at 107.1 eV in SiH4 gas (our estimate from the 107.3 eV that Ozaki et al., 2016 give for Si 2p, which we take for the doublet's centre).", "known_errors": "Our lab check was on bare and ended faces of Si, Ge, diamond and SiC, small organic molecules on Si and Ge, and bare III–V faces. r²SCAN missed 31 measured shifts between two lines of one element in one sample by 0.12 eV on average, or 25% of their mean size (HSE06 by 0.12 eV and PBEsol by 0.14 eV), and by 0.6 at most, and had the right sign in 24 of the 25 of 0.2 eV or more. It missed 6 distances between lines of unlike elements by 0.17 eV on average, or 0.06% (HSE06 by 0.16 eV and PBEsol by 0.24 eV), and by 0.3 at most. In a change of those from one species or surface to another it missed by 0.23 eV, or 25% of the changes' mean size. That met our own marks. On the molecules by which we chose the PAW files, r²SCAN's shifts differed on average from those of all-electron PySCF, whose whole core relaxes, by 0.05 eV for C (1%; 10 molecules; 0.03 eV in the final-state part alone), 0.03 eV for F (3%; 8 molecules; 0.01 eV in the final-state part alone) and 0.18 eV for Si (7%; 6 molecules; 0.11 eV in the final-state part alone). In tests on a few insulators and semiconductors, a line moved by 0.03 eV on average and 0.16 at most with the holes twice as far apart, at the same coverage (21 holes, in PBEsol); by 0.03 eV on average and 0.10 at most with a thicker slab (9 holes, in PBEsol); by 0.01 eV on average and 0.08 at most with a finer k-mesh (15 holes, in PBEsol); by 0.03 eV on average and 0.13 at most with a cutoff of 600 eV and exact projectors (9 holes, in r²SCAN). Between our thin slabs of one compound, the distance of the substrate's own lines from each other varies by up to about 0.4 eV (0.7 in SrTiO₃). No shift of a surface species from a free molecule was checked against measurements, and such a one also has the error of the face's vacuum level. The lines are for this coverage, and include the field of the species in the other cells. In three PBEsol tests outside metals, a quarter of the coverage moved a line by 0.14 to 0.37 eV, or 14 to 27% of the species' change to the vacuum level. A line also depends on its structure: bonds 0.02 Å shorter moved one molecule's Hf 4f by 0.22 eV.", "substrate": {"about": "Its own lines are of a hole on one atom near the clean slab's middle, which is only 4 Å under its outermost atoms, moved by their initial-state shifts to the mean of that element's atoms there.", "binding_energy_eV": {"Si 2p3/2": {"r²SCAN": 105.63, "HSE06": 105.64, "PBEsol": 105.58}, "C 1s": {"r²SCAN": 287.96, "HSE06": 288.04, "PBEsol": 288.17}}, "electronic_permittivity_in_the_slab's_middle_in_r²SCAN": 6.7, "change_of_the_vacuum_level_from_the_clean_face's_in_r²SCAN_eV": 0.21}, "lines": [{"line": "C 1s", "atom": "C1", "which_is": "C in CHF2, bonded to H and 2 F, and to Si of the surface", "atoms_like_it_with_itself": 1, "bond_lengths_ang": {"H": [1.1], "F": [1.38, 1.38], "surface Si": [1.94]}, "height_over_the_clean_face's_outermost_heavy_atom_ang": 2.0, "binding_energy_eV": {"r²SCAN": 293.44, "HSE06": 293.53, "PBEsol": 293.35}, "shifts": [{"from": "the substrate's own line", "eV": {"r²SCAN": 5.47, "HSE06": 5.5, "PBEsol": 5.19}, "initial-state_part_in_r²SCAN_eV": 3.96, "final-state_part_in_r²SCAN_eV": 1.51}, {"from": "free CF2's C bonded to 2 F", "eV": {"r²SCAN": -4.76, "HSE06": -5.03, "PBEsol": -4.76}, "initial-state_part_in_r²SCAN_eV": -1.41, "final-state_part_in_r²SCAN_eV": -3.35}], "in_r²SCAN": {"bader_charge_without_and_with_the_hole_e": [0.52, 0.0], "species'_gain_of_bader_electrons_with_the_hole": 0.27, "correction_for_the_hole's_images_already_included_eV": 3.29}}, {"line": "F 1s", "atom": "F2", "which_is": "F in CHF2, bonded to C", "atoms_like_it_with_itself": 2, "bond_lengths_ang": {"C": [1.38]}, "height_over_the_clean_face's_outermost_heavy_atom_ang": 2.5, "binding_energy_eV": {"r²SCAN": 691.58, "HSE06": 691.53, "PBEsol": 691.59}, "shifts": [{"from": "free CF2's F bonded to C", "eV": {"r²SCAN": -3.91, "HSE06": -3.94, "PBEsol": -3.94}, "initial-state_part_in_r²SCAN_eV": -1.81, "final-state_part_in_r²SCAN_eV": -2.1}], "in_r²SCAN": {"bader_charge_without_and_with_the_hole_e": [-0.67, 0.05], "species'_gain_of_bader_electrons_with_the_hole": 0.19, "correction_for_the_hole's_images_already_included_eV": 3.39}}, {"line": "Si 2p3/2", "atom": "Si3", "which_is": "surface Si bonded to 3 C, and to C of the species", "atoms_like_it_with_itself": 1, "bond_lengths_ang": {"C": [1.88, 1.88, 1.88], "species C": [1.94]}, "height_over_the_clean_face's_outermost_heavy_atom_ang": 0.0, "binding_energy_eV": {"r²SCAN": 105.67, "HSE06": 105.7, "PBEsol": 105.61}, "shifts": [{"from": "the substrate's own line", "eV": {"r²SCAN": 0.04, "HSE06": 0.06, "PBEsol": 0.03}, "initial-state_part_in_r²SCAN_eV": -0.14, "final-state_part_in_r²SCAN_eV": 0.18}], "in_r²SCAN": {"bader_charge_without_and_with_the_hole_e": [2.74, 1.66], "correction_for_the_hole's_images_already_included_eV": 3.0}}], "agreement_of_the_functionals": {"shifts_whose_sign_they_agree_on": 3, "shifts_whose_sign_they_disagree_on": 0, "other_shifts_within_0.1_eV_of_zero_in_one_or_more": 1, "their_mean_span": "0.16 eV, or 4% of the shifts' mean size"}, "clean_face's_top_atoms'_binding_energies_in_r²SCAN_eV": ["Si bonded to H and 3 C, 0.0 Å deep: 105.52", "C bonded to 4 Si, 0.6 Å deep: 288.00"], "structure": {"about": "In Å, with z along the outward normal. The atoms with lines are numbered, and the rest of the species and the slab's nearest atoms follow.", "cell_ang": [[10.652, 0.0, 0.0], [-5.326, 9.225, 0.0], [0.0, 0.0, 22.0]], "atoms": ["C1 0.00 0.00 0.00", "F2 0.62 1.10 0.55", "Si3 0.11 0.00 -1.94", "H -1.03 0.00 0.38", "F 0.62 -1.10 0.55", "C 1.90 0.00 -2.53", "C -0.77 -1.54 -2.55", "C -0.77 1.54 -2.55", "H -2.58 -1.56 -0.47", "H -2.58 1.56 -0.47", "H 0.09 3.20 -0.47", "H 0.09 -3.20 -0.47", "H 2.87 -1.57 -0.46", "H 2.87 1.57 -0.46", "Si 1.89 0.00 -4.44", "Si -0.77 -1.54 -4.45", "Si -0.77 1.54 -4.45", "Si -2.56 -1.54 -1.96", "Si -2.56 1.54 -1.96", "Si 0.12 3.10 -1.95", "Si 2.80 -1.55 -1.94", "Si 2.80 1.55 -1.94", "Si 0.12 -3.10 -1.95", "C 0.12 0.00 -5.08"]}, "run_times": ["the ground state of a slab in VASP, in PBEsol and then r²SCAN and then HSE06, with its answer to a field (123 atoms): 712 s on 16 vCPUs (AMD EPYC).", "a core hole of a slab in VASP, in PBEsol and then r²SCAN and then HSE06, 3 runs (123 atoms): 460 to 603 s each on 16 vCPUs (AMD EPYC)."]}